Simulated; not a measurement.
{"formula": "C7H7N5O2S", "space_group": "P-1", "property": "electric field gradients and quadrupole couplings", "method": {"name": "r²SCAN+rVV10", "program": "dft", "known_error": "In our tests on 74 crystals, 83 quadrupole couplings of various elements lay typically 10% from the measured ones, and within 25% four times in five, though small ones can be far off."}, "notes": ["The gradients are for atoms at rest. Vzz is the tensor's principal value of largest size. A coupling is the size of eQVzz/h, for the isotope's tabulated quadrupole moment Q (Stone, IAEA, INDC(NDS)-0833, 2021). A site's number counts its element's sites in the structure's order.", "Our tests had no ²H, and no ¹⁴N in a molecule. Where water or a CH₃, NH₃ or NH₄ group turns, a measured coupling is an average, and can be far smaller.", "The remaining notes are on the crystal's structure and ground state.", "In a crystal of molecules, the gap in r²SCAN+rVV10 was typically 35 to 45% narrower than by G₀W₀ in our tests."], "caution": "Some of these results are doubtful; see the notes after them.", "values": {"sites": {"C1": {"Vzz_1e21_V_per_m2": -2.17, "asymmetry": 0.18}, "C2": {"Vzz_1e21_V_per_m2": 2.95, "asymmetry": 0.21}, "C3": {"Vzz_1e21_V_per_m2": 3.03, "asymmetry": 0.05}, "C4": {"Vzz_1e21_V_per_m2": 3.28, "asymmetry": 0.24}, "C5": {"Vzz_1e21_V_per_m2": 3.29, "asymmetry": 0.15}, "C6": {"Vzz_1e21_V_per_m2": 3.12, "asymmetry": 0.07}, "C7": {"Vzz_1e21_V_per_m2": 2.09, "asymmetry": 0.96}, "H1": {"Vzz_1e21_V_per_m2": 2.85, "asymmetry": 0.06, "isotope": "2H", "quadrupole_coupling_size_MHz": 0.197, "highest_NQR_line_MHz": 0.151}, "H2": {"Vzz_1e21_V_per_m2": 2.87, "asymmetry": 0.06, "isotope": "2H", "quadrupole_coupling_size_MHz": 0.198, "highest_NQR_line_MHz": 0.152}, "H3": {"Vzz_1e21_V_per_m2": 3.44, "asymmetry": 0.14, "isotope": "2H", "quadrupole_coupling_size_MHz": 0.238, "highest_NQR_line_MHz": 0.187}, "H4": {"Vzz_1e21_V_per_m2": 2.81, "asymmetry": 0.05, "isotope": "2H", "quadrupole_coupling_size_MHz": 0.194, "highest_NQR_line_MHz": 0.148}, "H5": {"Vzz_1e21_V_per_m2": 3.25, "asymmetry": 0.18, "isotope": "2H", "quadrupole_coupling_size_MHz": 0.225, "highest_NQR_line_MHz": 0.179}, "H6": {"Vzz_1e21_V_per_m2": 2.99, "asymmetry": 0.06, "isotope": "2H", "quadrupole_coupling_size_MHz": 0.207, "highest_NQR_line_MHz": 0.158}, "H7": {"Vzz_1e21_V_per_m2": 2.87, "asymmetry": 0.05, "isotope": "2H", "quadrupole_coupling_size_MHz": 0.198, "highest_NQR_line_MHz": 0.151}, "O1": {"Vzz_1e21_V_per_m2": 12.1, "asymmetry": 0.12, "isotope": "17O", "quadrupole_coupling_size_MHz": 7.49, "highest_NQR_line_MHz": 2.24}, "O2": {"Vzz_1e21_V_per_m2": 12.3, "asymmetry": 0.16, "isotope": "17O", "quadrupole_coupling_size_MHz": 7.64, "highest_NQR_line_MHz": 2.28}, "N1": {"Vzz_1e21_V_per_m2": 4.7, "asymmetry": 0.28, "Vzz_axis": "at 88° to its shortest bond (to N)", "isotope": "14N", "quadrupole_coupling_size_MHz": 2.32, "highest_NQR_line_MHz": 1.9}, "N2": {"Vzz_1e21_V_per_m2": -6.38, "asymmetry": 0.48, "Vzz_axis": "at 89° to the line to its nearest atom, an H", "isotope": "14N", "quadrupole_coupling_size_MHz": 3.15, "highest_NQR_line_MHz": 2.74}, "N3": {"Vzz_1e21_V_per_m2": -1.44, "asymmetry": 0.79, "Vzz_axis": "at 37° to its shortest bond (to N)", "isotope": "14N", "quadrupole_coupling_size_MHz": 0.71, "highest_NQR_line_MHz": 0.673}, "N4": {"Vzz_1e21_V_per_m2": 7.43, "asymmetry": 0.18, "Vzz_axis": "at 34° to its shortest bond (to C)", "isotope": "14N", "quadrupole_coupling_size_MHz": 3.67, "highest_NQR_line_MHz": 2.92}, "N5": {"Vzz_1e21_V_per_m2": 10.6, "asymmetry": 0.18, "Vzz_axis": "at 17° to its shortest bond (to N)", "isotope": "14N", "quadrupole_coupling_size_MHz": 5.25, "highest_NQR_line_MHz": 4.17}, "S": {"Vzz_1e21_V_per_m2": 2.7, "asymmetry": 0.36, "isotope": "33S", "quadrupole_coupling_size_MHz": 4.53, "highest_NQR_line_MHz": 2.32}}}, "structure": {"cell": {"a": 6.78, "b": 7.105, "c": 10.136, "alpha": 88.13, "beta": 99.82, "gamma": 110.35}, "sites": [["C", "2i", -0.0007, 0.3205, 0.2181], ["C", "2i", 0.0129, 0.2501, 0.0941], ["C", "2i", 0.1528, 0.7724, 0.0123], ["C", "2i", 0.1759, 0.6303, 0.7635], ["C", "2i", 0.3284, 0.7229, 0.9945], ["C", "2i", 0.3399, 0.6518, 0.8712], ["C", "2i", 0.4053, 0.7227, 0.3609], ["H", "2i", 0.1447, 0.8281, 0.1087], ["H", "2i", 0.1492, 0.2097, 0.0823], ["H", "2i", 0.1363, 0.6785, 0.4413], ["H", "2i", 0.1877, 0.5789, 0.6667], ["H", "2i", 0.2842, 0.9268, 0.4127], ["H", "2i", 0.4574, 0.7397, 0.0773], ["H", "2i", 0.4762, 0.6138, 0.8564], ["O", "2i", 0.1233, 0.3576, 0.4762], ["O", "2i", 0.2821, 0.1784, 0.3447], ["N", "2i", 0.1526, 0.1693, 0.7614], ["N", "2i", 0.2649, 0.7787, 0.4093], ["N", "2i", 0.2853, 0.1545, 0.7145], ["N", "2i", 0.4023, 0.542, 0.3334], ["N", "2i", 0.4194, 0.1123, 0.6644], ["S", "2i", 0.2067, 0.3431, 0.3554]], "relaxed_in": "r²SCAN+rVV10", "starting_structure": "a measured one from the Crystallography Open Database"}, "ground_state": {"method": "r²SCAN+rVV10", "program": "dft", "energy_above_hull_meV_per_atom": 310, "magnetic_order": "none"}, "notes_on_the_results": {"notes": ["By Löwdin's projections, N2's p orbital along the axis of Vzz holds 1.60 electrons, and the two across it 1.30 each on average; N4's p orbital along the axis of Vzz holds 1.14 electrons, and the two across it 1.53 each on average; N5's p orbital along the axis of Vzz holds 0.98 electrons, and the two across it 1.43 each on average. These counts move charge from anions to cations, so they compare only between sites with like neighbours, and to about 0.03 electron. In our tests such counts followed large changes of a gradient, but not always those of about 10%.", "Where the asymmetry is near 1, Vzz's sign and axis say little.", "The remaining notes are on the crystal's structure and ground state.", "Its volume ends 7% smaller than in the measured structure from which it began. The calculation leaves out thermal and zero-point expansion."]}, "run_times": {"this_property": ["r²SCAN+rVV10 single point with electric field gradients (44 atoms, 90 k-points): 27 s on 16 vCPUs (Intel Xeon).", "r²SCAN+rVV10 single point (44 atoms, 90 k-points): 16 s on 16 vCPUs (AMD EPYC).", "Together these used 11 vCPU-minutes."]}}